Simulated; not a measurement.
{"formula": "Co3Pt5", "space_group": "P4/mmm", "property": "magnetocrystalline anisotropy and orbital moments", "method": {"name": "r²SCAN with spin–orbit coupling, in the projected form, by second variation, summed by tetrahedra", "program": "dft", "known_error": "On 20 ferromagnetic metals in our tests, given their measured structures and orders, it had the measured easy direction for 16 and the anisotropy constant within a factor of two for 10, but another order can reverse its sign. r²SCAN has no unique form for spins that can tilt. On 60 random magnets with small cells, in the DFT code but with smearing, older PAW data and coarser k-meshes, the spin–orbit part in its multicollinear form, which we trust less, differed from the projected form's by a median of 21%, and had the other sign for 6. In the projected form, second variation came within 10% of self-consistent runs for 56 of the 58 of those that had both."}, "notes": ["The anisotropy is for 0 K, and includes the dipolar energy. We haven't tested the orbital moments against measurements.", "An element's sites are numbered as they come in the structure.", "The remaining notes are on the crystal's structure and ground state.", "r²SCAN can give a metal moments that are too large, or that the real one lacks, and can choose the wrong order."], "caution": "Some of these results are doubtful; see the notes after them.", "structure": {"cell": {"a": 2.704, "c": 15.154}, "sites": [["Co", "1a", 0, 0, 0], ["Co", "2h", 0.5, 0.5, 0.3775], ["Pt", "1b", 0, 0, 0.5], ["Pt", "2g", 0, 0, 0.2593], ["Pt", "2h", 0.5, 0.5, 0.1191]], "relaxed_in": "r²SCAN", "starting_structure": "a calculated one from the Alexandria database"}, "values": {"anisotropy_constant_MJ_per_m3": -0.5, "anisotropy_energy_meV_per_magnetic_atom": -0.11, "easy_plane_at_right_angles_to": "c", "direction_is_clear_of_the_k_point_error": false, "spin_magnetisation_T": 0.84, "orbital_moments_μB": {"spins along c": {"Co1": 0.085, "Co2": 0.098, "Pt1": 0.086, "Pt2": 0.067, "Pt3": 0.068}, "spins along [110]": {"Co1": 0.03, "Co2": 0.057, "Pt1": 0.089, "Pt2": 0.07, "Pt3": 0.069}}}, "ground_state": {"method": "r²SCAN", "program": "dft", "energy_above_hull_meV_per_atom": 0, "magnetic_order": "ferromagnetic"}, "notes_on_the_results": {"notes": ["Spin–orbit coupling is added to the collinear state by second variation. In r²SCAN the spin moments within atomic spheres are Co1 2.26, Co2 2.24, Pt1 0.38, Pt2 0.32, Pt3 0.32 μB. The magnetic atoms are taken to be those of Co1 and Co2.", "The spins come out lying in the plane at right angles to c. Along c they cost 0.114 meV per magnetic atom more, so K = −0.50 MJ/m³, to within about 0.28 from the k-points and how they are summed. K is too near its error, so which direction is easier isn't settled.", "In meV per magnetic atom, the energy along [110] less that along c is made of −0.035 from spin–orbit coupling in second variation with smearing, −0.048 from removing the smearing and −0.031 from the dipolar fields between the atoms (without a sample's shape). Half the change in each element's spin–orbit energy is Co +0.283, Pt −0.061. That splits what two elements cause together equally between them, and would add up to the first part if second order were exact. Here the shares add up to +0.222, which is far from it, so they are at best a rough guide to which element causes the anisotropy.", "Orbital moments are means over a site's atoms, projected on orthogonalised (Löwdin) atomic orbitals, in second variation, and positive where parallel to the atom's spin.", "The anisotropy field 2|K|/M would be 1.49 T, but no field, magnetic hardness or energy product is given as a value, since K's sign isn't settled.", "The elements' parts add up to far more than the first part, as second order isn't enough, so second variation may be far off a self-consistent result.", "The dipolar part is summed over the spin density of the run without spin–orbit coupling. It leaves out each atom's field on itself, taking an atom to be all the points that lie nearest to it.", "In its projected form, r²SCAN sees the spin density only along the direction that is being tested, so a tilt of the spins away from that direction has no exchange field.", "By the DFT code's own check, second variation's spin–orbit part may be off even in sign, through terms of higher order in the coupling or too coarse a k-mesh.", "By the DFT code's own check, the state without spin–orbit coupling may be unstable. No lower one was sought, and it could have another anisotropy.", "The finest k-mesh has 10,800 points. The directions' energies are summed on it by tetrahedra, which have no smearing but converge more slowly with the k-mesh. The density, the spin and orbital moments and the elements' shares have a Gaussian smearing of 0.1 eV. The PAW data and the cutoff, of 627 eV, are the defaults of the DFT code."]}, "run_times": {"this_property": ["r²SCAN single point (8 atoms, 400 k-points, spin-polarised): 38 s on 4 vCPUs (Intel Xeon).", "NumPy and SciPy, dipolar sum over the spin density: 6 s on 4 vCPUs (Intel Xeon).", "r²SCAN single point with force-theorem magnetic anisotropy, continued from the converged state, 2 runs (8 atoms, 400 k-points, spin-polarised): 4.4 min (3,200-point k-mesh for the non-self-consistent bands) and 9.2 min (10,800-point k-mesh for the non-self-consistent bands) on 4 vCPUs (Intel Xeon).", "Together these used 57 vCPU-minutes."]}}